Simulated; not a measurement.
{"formula": "KOH", "space_group": "Cmc2_1", "property": "band gap", "method": {"name": "HSE06, without phonons or spin–orbit coupling, but for the values that name the coupling", "program": "dft", "known_error": "In our tests on crystals other than halides to which it gave 4 to 6 eV, HSE06 missed 14 measured band gaps by 0.4 eV on average, nearly always too narrow, and 28 edges of absorption by as much, either way."}, "notes": ["Coordinates of k are in the reciprocal axes of the conventional cell."], "values": {"band_gap_eV": 5.6, "gap_type": "indirect, but nearly direct", "valence_top_at": "zone-boundary point k = (0, 1, 0)", "conduction_bottom_at": "Γ", "least_direct_gap_eV": 5.62, "least_direct_gap_at": "Γ", "band_gap_with_spin_orbit_eV": 5.6}, "structure": {"cell": {"a": 3.922, "b": 10.479, "c": 3.966}, "sites": [["K", "4a", 0, 0.1398, 0], ["O", "4a", 0, 0.3945, 0.0205], ["H", "4a", 0, 0.4659, 0.864]], "relaxed_in": "r²SCAN", "starting_structure": "a calculated one from the Alexandria database"}, "ground_state": {"method": "r²SCAN", "program": "dft", "energy_above_hull_meV_per_atom": 0, "band_gap_eV": 4.56, "magnetic_order": "none"}, "notes_on_the_results": {"notes": ["Spin–orbit coupling doesn't change the gap in r²SCAN on this structure, and so is taken not to change HSE06's."]}, "run_times": {"this_property": ["HSE06 single point with band energies (6 atoms, 75 k-points, bands at 6 k-points): 8 s on 16 vCPUs (Intel Xeon).", "r²SCAN+SOC single point with band energies (6 atoms, 120 k-points, with a search for the band edges over many further k-points): 8 s on 16 vCPUs (Intel Xeon).", "Together these used 4.3 vCPU-minutes.", "Of these, the runs added for a study of the band edges with spin–orbit coupling (methods run: r²SCAN+SOC) used 2.1 vCPU-minutes.", "A calculation may also rest on runs that weren't added for it."]}}